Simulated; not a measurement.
{"formula": "CaPd2Sn2", "space_group": "C2/m", "property": "relaxed structure and formation energy", "method": {"name": "r²SCAN", "program": "dft", "known_error": "On alloys and other crystals with few anions or none in our tests, it missed measured formation enthalpies by 0.05 eV per atom and volumes by 1.5% on average. Its competing phases and elements may have used any of our builds. Put on one zero, their energies agreed within 0.13 meV per atom in nine of ten, but about one magnetic run in fifty ended in another state."}, "notes": ["A learned potential took the relaxation's first steps, and DFT finished it. No distortion of lower symmetry was looked for, except any that an order of spins or orbitals brings, so the crystal may be unstable against one.", "The values with spin–orbit coupling rest on a further run, with no atom moved. All the others leave it out.", "The hull is built from a list of measured and predicted phases of these elements, in the same method. Most of those were relaxed by a learned potential and then loosely by DFT, which in a few left the potential's cell as it was.", "In our tests the cohesive energies of 22 transition metals missed by 0.4 eV per atom on average, and a compound carries its elements' errors in proportion.", "The states at the Fermi level are averaged over about 0.1 eV.", "The formation energy is relative to fcc Ca, fcc Pd (ferromagnetic in r²SCAN, unlike the real metal; the moments lower that metal by about 10 meV per Pd atom) and grey Sn.", "r²SCAN puts grey tin, the reference for Sn, about 0.1 eV per atom too far below white tin, the metal (against the real difference in Mehl et al., arXiv:2010.07168). So a metal's formation energy can be about 0.1 eV too high for each Sn atom, as our fit to measured intermetallics also finds, with a wide scatter. That changes its energy above the hull only where elemental Sn is a competing phase."], "values": {"formation_energy_eV_per_atom": -0.69, "energy_above_hull_meV_per_atom": 17, "cohesive_energy_eV_per_atom": 4.05, "band_gap_eV": 0.0, "states_at_fermi_level_per_eV_per_atom": 0.32, "unenhanced_sommerfeld_coefficient_mJ_per_K2_per_mol_of_atoms": 0.75, "density_g_per_cm3": 7.12, "volume_Å3_per_atom": 22.86, "magnetic_order": "none", "formation_energy_with_spin_orbit_eV_per_atom": -0.686, "band_gap_with_spin_orbit_eV": 0.0, "states_at_fermi_level_with_spin_orbit_per_eV_per_atom": 0.32, "dimensions_of_bonding": 3, "is_polar": false, "nearest_neighbours_Å": {"Pd–Sn": 2.64, "Ca–Pd": 3.18}, "neighbours": {"Ca": "8 Pd (4 at 3.18 and 4 at 3.81 Å) and 10 Sn at 3.42 to 3.88 Å", "Pd": "4 Sn (2 at 2.64 and 2 at 2.68 Å), 3 Pd (1 at 2.90 and 2 at 3.21 Å) and 4 Ca (2 at 3.18 and 2 at 3.81 Å)", "Sn": "4 Pd (2 at 2.64 and 2 at 2.68 Å), 2 Sn at 2.92 and 3.24 Å and 5 Ca at 3.42 to 3.88 Å"}, "lowest_mixture_of_other_formulas": [{"formula": "CaPdSn", "space_group": "Pnma", "share_of_atoms": 0.6, "formation_energy_eV_per_atom": -0.843, "structure_is_from": "the Materials Project"}, {"formula": "PdSn", "space_group": "Pnma", "share_of_atoms": 0.4, "formation_energy_eV_per_atom": -0.503, "structure_is_from": "the Materials Project"}], "energy_above_that_mixture_meV_per_atom": 17}, "structure": {"cell": {"a": 6.28, "b": 7.186, "c": 5.66, "beta": 116.5}, "sites": [["Ca", "2a", 0, 0, 0], ["Pd", "4h", 0, 0.202, 0.5], ["Sn", "4i", 0.392, 0, 0.7118]], "relaxed_in": "r²SCAN", "before_relaxation": {"source": "a calculated one from the Alexandria database", "space_group": "C2/m", "cell": {"a": 6.312, "b": 7.267, "c": 5.718, "beta": 117.13}, "sites": [["Ca", "2a", 0, 0, 0], ["Pd", "4h", 0, 0.2018, 0.5], ["Sn", "4i", 0.3954, 0, 0.7125]]}}, "notes_on_the_results": {"notes": ["Another structure of this formula, one from Alexandria in space group P4/nmm, lies 5 meV per atom below the crystal. That structure has a formation energy of −0.696 eV per atom and 22.3 Å³ per atom, and is listed with 10 atoms in its primitive cell. On its own mesh of k-points, that structure's gap is zero in r²SCAN.", "No lower state came from starting with parallel spins."]}, "run_times": {"relaxation_and_ground_state": ["The learned potential PET-MAD, first guess at the structure, which DFT may not use (5 atoms): 16 s on 4 vCPUs (AMD EPYC).", "r²SCAN single point, 5 runs (5 atoms): from 8 s (320 k-points, light settings) to 25 s (320 k-points, spin-polarised, light settings) on 4 vCPUs, summing to 78 s.", "r²SCAN relaxation (5 atoms, 360 k-points, 5 steps): 6 s on 16 vCPUs (AMD EPYC).", "r²SCAN single point with band energies (5 atoms, 448 k-points, bands at 602 k-points): 10 s on 16 vCPUs (Intel Xeon).", "r²SCAN single point with density of states (5 atoms, 180 k-points, 1,440-point k-mesh for the density of states): 8 s on 16 vCPUs (Intel Xeon).", "r²SCAN+SOC single point with density of states (5 atoms, 180 k-points, 1,440-point k-mesh for the density of states): 15 s on 16 vCPUs (AMD EPYC).", "Together these used 17 vCPU-minutes."]}}